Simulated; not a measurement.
{"formula": "La2BiN", "space_group": "P4/nmm", "property": "phonon-limited electrical resistivity", "method": {"name": "An attempt at harmonic phonons and their coupling to the electrons by linear response in r²SCAN, without spin–orbit coupling", "program": "dft", "known_error": "In our tests, several metals that have been made had an imaginary phonon in PBEsol, and of the 48 that didn't, three had one in r²SCAN."}, "notes": ["The second relaxation and the linear response have no dispersion forces."], "caution": "The crystal's structure or ground state is in some doubt; see the notes after the results.", "values": {"resistivity_300K_microohm_cm": null}, "structure": {"origin_choice": 2, "cell": {"a": 4.81, "c": 9.498}, "sites": [["La", "2a", 0.75, 0.25, 0], ["La", "2c", 0.25, 0.25, 0.3269], ["Bi", "2c", 0.25, 0.25, 0.6995], ["N", "2c", 0.25, 0.25, 0.0884]], "relaxed_in": "r²SCAN+rVV10", "starting_structure": "a calculated one from the Materials Project"}, "ground_state": {"method": "r²SCAN+rVV10", "program": "dft", "energy_above_hull_meV_per_atom": 0, "magnetic_order": "none"}, "notes_on_the_results": {"notes": ["No value is given. In r²SCAN it has an imaginary harmonic phonon, of 4.0i meV at q = (0, 0, 0.5) in the reciprocal axes of the cell that is given. The crystal may distort, or be held by its atoms' own motion, or the functional may be wrong. A mode this small can also come from too few k-points. Over the two modes of that frequency, N has 62% of the atoms' mean square displacement, Bi 20% and La 18%. That displacement is 100% in the plane of a and b. Of the mean square motion between N and its nearest neighbours (La), nearly all is across the bonds. There were 3 runs, in which the phonons' mesh, the k-points and the Fermi surface's mesh stood for supercells of the following widths. At 14, 27 and 82 Å, some phonons came out imaginary between the calculated wavevectors. At 17, 35 and 104 Å, the same happened. At 19, 39 and 97 Å, a calculated phonon was imaginary, at 4.0i meV. For the linear response, the crystal was first relaxed again in r²SCAN, where its volume is 1.6% larger. Spin–orbit coupling is left out, which may matter with Bi.", "The remaining notes are on the crystal's structure and ground state.", "The ground state's bands, in r²SCAN+rVV10, touch or overlap only slightly, and that functional can close a real gap.", "Spin–orbit coupling takes the ground state's density of states at the Fermi level from 0.06 to 0.10 per eV per atom."]}, "run_times": {"this_property": ["r²SCAN single point, 2 runs (8 atoms): 8 s (75 k-points) and 15 s (384 k-points) on 4 vCPUs (Intel Xeon).", "r²SCAN relaxation (8 atoms, 192 k-points, 5 steps): 25 s on 4 vCPUs (Intel Xeon).", "r²SCAN DFPT electron–phonon coupling with its ground state, Boltzmann resistivity and Eliashberg equations, completed despite an imaginary phonon (8 atoms, 64 k-points, 8-point q-mesh, 1,728-point fine k- and q-mesh): 1.7 h on 32 vCPUs (Intel Xeon).", "r²SCAN DFPT electron–phonon coupling with its ground state, Boltzmann resistivity and Eliashberg equations, completed despite an imaginary phonon (8 atoms, 144 k-points, 18-point q-mesh, 3,888-point fine k- and q-mesh): 89 min on 60 vCPUs (Intel Xeon).", "r²SCAN DFPT electron–phonon coupling with its ground state, Boltzmann resistivity and Eliashberg equations, stopped early after an imaginary phonon (8 atoms, 256 k-points, 32-point q-mesh): 3.9 min on 60 vCPUs (Intel Xeon).", "Together these used 149 vCPU-hours."]}}